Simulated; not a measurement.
{"formula": "Sc2NbRu5Si2", "space_group": "P4/mbm", "property": "Mössbauer parameters", "of": {"nucleus": "99Ru"}, "method": {"name": "r²SCAN", "program": "dft", "known_error": "In our tests its isomer shifts missed 11 measured ones by 0.06 mm/s on average, of a range of 1.9."}, "notes": ["The parameters are for atoms at rest. Velocities are for the γ ray of 89.4 keV. The coupling is eQVzz, for the excited level's tabulated quadrupole moment Q of +231 mb (Stone, IAEA, INDC(NDS)-0833, 2021). A site's number counts its element's sites in the structure's order.", "The isomer shift is against Ru metal, from the density at the nucleus by a straight line that is fitted to the measured shifts of 11 sites. Four of those are complex ions, which we calculated in salts of our own choice. We haven't compared this nucleus's calculated couplings with measured ones."], "values": {"sites": {"Ru1": {"isomer_shift_mm_per_s": -0.28, "quadrupole_coupling_mm_per_s": 0.72, "Vzz_1e21_V_per_m2": 9.26, "asymmetry": 0.01, "Vzz_axis": "along c"}, "Ru2": {"isomer_shift_mm_per_s": -0.22, "quadrupole_coupling_mm_per_s": -0.46, "Vzz_1e21_V_per_m2": -5.89, "asymmetry": 0.65, "Vzz_axis": "at right angles to c"}}, "mean_isomer_shift_mm_per_s": -0.24}, "structure": {"cell": {"a": 9.791, "c": 3.183}, "sites": [["Sc", "4g", 0.1724, 0.6724, 0], ["Nb", "2a", 0, 0, 0], ["Ru", "2c", 0, 0.5, 0.5], ["Ru", "8j", 0.0694, 0.2069, 0.5], ["Si", "4g", 0.3728, 0.8728, 0]], "relaxed_in": "r²SCAN", "starting_structure": "a calculated one from the Alexandria database"}, "ground_state": {"method": "r²SCAN", "program": "dft", "energy_above_hull_meV_per_atom": 0, "magnetic_order": "none"}, "notes_on_the_results": {"notes": ["By Löwdin's projections, Ru1's d orbitals hold 7.58 electrons, and dxy + dx²−y² − (dxz + dyz)/2 − dz² is +0.15, with z along the axis of Vzz; Ru2's d orbitals hold 7.49 electrons, and dxy + dx²−y² − (dxz + dyz)/2 − dz² is −0.21, with z along the axis of Vzz. These counts move charge from anions to cations, so they compare only between sites with like neighbours, and to about 0.03 electron. A positive imbalance makes Vzz more positive, but uneven p orbitals, which aren't counted, often outweigh it."]}, "run_times": {"this_property": ["r²SCAN single point with electric field gradients, 2 runs (20 atoms): 12 s (288 k-points) and 18 s (600 k-points) on 16 vCPUs (AMD EPYC).", "r²SCAN single point (20 atoms, 288 k-points): 18 s on 16 vCPUs (AMD EPYC).", "Together these used 13 vCPU-minutes."]}}